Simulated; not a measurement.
{"material": "amorphous Si₇₄B₂₆ oxide", "family": "silicate glasses and oxynitrides", "design": {"base": "Si", "second": "B", "second_percent": 26, "third": null, "third_percent": 0, "fourth": null, "fourth_percent": 0, "nitrogen": 0}, "nominal_atomic_percent": {"B": 9.06, "O": 65.16, "Si": 25.78}, "method": "The learned potential PET-MAD-S 1.6 cooled 6 melts of about 100 atoms (starting temperature 4500 K) at 120 K/ps, with its pressure corrected to DFT's, to 45% of their starting temperature, and then to 300 K in a few ps. r²SCAN+rVV10 then relaxed each glass's atoms and volume at 0 K. Springs kept the hot anions from pairing. So fast a quench leaves more disorder than a real glass has, and the composition may really crystallise or unmix. VASP then calculated the cells in r²SCAN+rVV10 at one k-point, without spin. A cell counts as relaxed if no force is over 0.15 eV/Å. A learned potential proposes how the ions follow a strain or a field, and directions in which it slides are pinned. That can leave one cell's modulus a fifth too high. The moduli are Voigt's averages, an upper bound. Neighbours are counted within 1.32 times the cation's usual distance to its three nearest anions, and their means are over the cations. The mean bond length averages each kind of bond's median. The formation energy is from the elements' crystals and molecules, whose runs had their own cutoff and k-meshes, with no correction. The electrons' responses are plain r²SCAN's. The spectrum is of independent electrons on a finer mesh, with the empty bands raised by HSE06's shift. Tauc's line is fitted where α is 30,000 to 200,000 per cm, and no gap is given where it ends well below the cells' lowest transitions. The index is at 633 nm, from ε∞ in a finite field, with that spectrum's dispersion.", "check_against_measurements": {"summary": "Against measurements on dense films and bulk glasses of oxides and oxynitrides, this method's mean error, and its root-mean-square error in a change, were: density 1% low and 5% (45 cases); Young's modulus 18% low and 21% (29 cases); index 1% high and 3% (34 cases); dielectric constant κ 3% low and 37% (76 cases); Tauc gap 13% low and 23% (31 cases, and 1 with no value). Over amorphous materials of all sorts, they were 1% high and 2% for 50 bond lengths, and 1% high and 13% for 53 coordination numbers. No formation energy or thermal conductivity was compared.", "properties": {"density": {"bar": "met", "least_change_taken_as_resolved": "12%"}, "Young's modulus": {"bar": "missed, with an error in a change of 21% (23% among films), against a bar of 11% and 64% for predicting no change", "least_change_taken_as_resolved": "26%"}, "refractive index": {"bar": "missed, with an error in a change of 4.1% among films, against a bar of 3.5% and 19% for predicting no change", "least_change_taken_as_resolved": "7%"}, "dielectric constant κ": {"bar": "missed, with an error in a change of 37% (45% among films), against a bar of 15% and 90% for predicting no change", "least_change_taken_as_resolved": "57%"}, "Tauc gap": {"bar": "missed, with an error in a change of 23%, against a bar of 9% and 39% for predicting no change", "least_change_taken_as_resolved": "26%"}, "mean bond length": {"bar": "missed, with an error in a change of 2.7% among films, against a bar of 2% and 22% for predicting no change", "least_change_taken_as_resolved": "4%"}, "mean coordination number": {"bar": "missed, with an error in a change of 13% (15% among films), against a bar of 10% and 69% for predicting no change", "least_change_taken_as_resolved": "17%"}}}, "density_g_per_cm3": {"mean": 2.17, "standard_error": 0.047, "cells": 6}, "youngs_modulus_gpa": {"mean": 54.556, "standard_error": 5.035, "cells": 6}, "refractive_index": {"mean": 1.467, "standard_error": 0.013, "cells": 4}, "static_dielectric_constant": {"mean": 3.732, "standard_error": 0.132, "cells": 4}, "tauc_gap_ev": {"mean": 8.019, "standard_error": 0.129, "cells": 4}, "mean_coordination": {"mean": 3.738, "standard_error": 0.014, "cells": 6}, "mean_bond_length_angstrom": {"mean": 1.569, "standard_error": 0.002, "cells": 6}, "formation_energy_ev_per_atom": {"mean": -2.846, "standard_error": 0.003, "cells": 6}, "reuss_lower_bound_on_youngs_modulus_gpa": 43.603, "neighbours": {"B": {"O": {"number": 2.981, "median_distance_angstrom": 1.368}}, "O": {"B": {"number": 0.41, "median_distance_angstrom": 1.368}, "Si": {"number": 1.588, "median_distance_angstrom": 1.621}}, "Si": {"O": {"number": 4.0, "median_distance_angstrom": 1.621}}}, "spectrum": {"note": "Near and below the gap it includes the defect states that so fast a quench leaves.", "photon_energy_ev": [7.0, 7.5, 8.0, 8.5, 9.0, 9.5, 10.0, 10.5, 11.0], "epsilon_2": [0.002, 0.008, 0.032, 0.099, 0.263, 0.611, 1.025, 1.394, 1.653]}, "notes_on_the_results": {"remarks": ["HSE06's highest filled and lowest empty levels at Γ, which may be a defect's, lie 7.27, 6.48, 7.06, 7.27 eV apart in the cells. It puts the six levels on each side of the gap 1.14 eV further apart, on average, than r²SCAN does.", "Tauc's line is fitted to the cells' mean r²SCAN spectrum of independent electrons, raised by that much, where α is 30,000 to 200,000 cm⁻¹. α first reaches 10,000 cm⁻¹ at 8.10 eV and 100,000 cm⁻¹ at 9.25 eV.", "The cells' own indices are 1.468, 1.488, 1.482, 1.430, and those cells' mean density is 2.162 g/cm³."]}, "run_times": ["melt and quench on the learned potential PET-MAD-S 1.6 (with VASP's single points, to correct its pressure) (103 atoms): 7,369 s on 4 vCPUs (AMD EPYC).", "r²SCAN+rVV10 relaxation in VASP, 6 runs (98 to 103 atoms): 194 to 592 s each on 16 vCPUs (AMD EPYC, Intel Xeon).", "r²SCAN response to a field in VASP, 4 runs (98 to 103 atoms): 655 to 1,531 s each on 16 vCPUs (AMD EPYC, Intel Xeon).", "r²SCAN response to a field in VASP (again, by damped steps, as the Born charges had missed their sum rule), 2 runs (98 to 103 atoms): 1,503 to 2,003 s each on 16 vCPUs (AMD EPYC, Intel Xeon).", "r²SCAN+rVV10 force constants in VASP, 4 runs (98 to 103 atoms): 421 to 739 s each on 16 vCPUs (AMD EPYC, Intel Xeon).", "r²SCAN+rVV10 elastic constants in VASP, 6 runs (98 to 103 atoms): 562 to 1,104 s each on 16 vCPUs (AMD EPYC, Intel Xeon).", "HSE06 levels in VASP, 4 runs (98 to 103 atoms): 85 to 225 s each on 16 vCPUs (AMD EPYC).", "r²SCAN optical spectrum in VASP, 4 runs (98 to 103 atoms): 430 to 717 s each on 16 vCPUs (AMD EPYC, Intel Xeon).", "melt and quench on the learned potential PET-MAD-S 1.6, 5 runs (98 to 103 atoms): 2,999 to 7,199 s each on 4 vCPUs (AMD EPYC, Intel Xeon)."]}